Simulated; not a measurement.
{"formula": "La2O3", "space_group": "P-3m1", "property": "relaxed structure and ground state", "method": {"name": "r²SCAN+rVV10", "program": "dft", "in_general": "The crystal is relaxed with density functional theory in a plane-wave PAW code, using r²SCAN+rVV10, with spin. That is r²SCAN, a meta-GGA functional, with the nonlocal rVV10 term for dispersion forces. DFT starts from a learned potential's guess (PET-MAD or PET-OMat) where that lies near the starting structure, and from the starting structure too where the guess goes far. A few collinear magnetic orders are tried wherever a moment survives, and the relaxation keeps the starting symmetry unless such an order lowers it. All this is at 0 K, for perfectly ordered crystals, without zero-point energy, spin–orbit coupling or a Hubbard U."}, "values": {"volume_Å3_per_atom": 16.24, "density_g_per_cm3": 6.66, "formation_energy_eV_per_atom": -3.738, "cohesive_energy_eV_per_atom": 7.14, "band_gap_eV": 4.17, "least_direct_gap_eV": 4.29, "magnetic_order": "none"}, "structure": {"cell": {"a": 3.929, "c": 6.075}, "sites": [["La", "2d", "1/3", "2/3", 0.2451], ["O", "1a", 0, 0, 0], ["O", "2d", "1/3", "2/3", 0.6468]], "relaxed_in": "r²SCAN+rVV10", "starting_structure": "a calculated one from the Materials Project", "before_relaxation": {"space_group": "P-3m1", "cell": {"a": 3.931, "c": 6.112}, "sites": [["La", "2d", "1/3", "2/3", 0.2462], ["O", "1a", 0, 0, 0], ["O", "2d", "1/3", "2/3", 0.6459]]}}, "notes_on_the_results": {"notes": ["Relaxed La₂O₃: space group P-3m1, 5 atoms in the primitive cell, 16.24 Å³ per atom, 6.66 g/cm³", "Neighbours: La has 7 O (3 at 2.36, 1 at 2.44 and 3 at 2.71 Å). O1 has 6 La at 2.71 Å. O2 has 4 La (3 at 2.36 and 1 at 2.44 Å). The shortest La–La distance is 3.74 Å.", "Formation energy: −3.738 eV per atom, from double hcp La (space group P6_3/mmc) and O₂ molecules.", "Magnetism: no moments survive from a start with parallel spins.", "Band gap (r²SCAN+rVV10): 4.17 eV, indirect, from L to K. The least direct gap is 4.29 eV, at K."]}, "run_times": {"this_calculation": ["r²SCAN+rVV10 single point, 2 runs (5 atoms): 4 s (450 k-points) and 8 s (144 k-points, spin-polarised) on 4 vCPUs (AMD EPYC).", "r²SCAN+rVV10 relaxation (5 atoms, 144 k-points, 6 steps): 8 s on 4 vCPUs (Intel Xeon 6975P-C).", "r²SCAN+rVV10 single point with band energies, 4 runs (5 atoms, 144 k-points): from 3 s (bands at 44 k-points) to 13 s (bands at 101 k-points) on 4 vCPUs, summing to 23 s.", "Together these used 2.9 vCPU-minutes."]}}